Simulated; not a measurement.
{"formula": "BaYAl", "space_group": "Cmcm", "property": "a calculation that gave no result", "of": {"calculation": "magnetocrystalline anisotropy", "settings": {"functional": "r2SCAN", "self-consistent": false}}, "method": {"name": "magnetocrystalline anisotropy, for the crystal as relaxed in r²SCAN+rVV10", "program": "dft"}, "caution": "The crystal's structure or ground state is in some doubt; see the notes after the results.", "structure": {"cell": {"a": 4.396, "b": 24.486, "c": 4.193}, "sites": [["Ba", "4c", 0, 0.1791, 0.25], ["Y", "4c", 0, 0.4402, 0.25], ["Al", "4c", 0, 0.034, 0.25]], "relaxed_in": "r²SCAN+rVV10", "starting_structure": "a calculated one from the Alexandria database"}, "ground_state": {"method": "r²SCAN+rVV10", "program": "dft", "energy_above_hull_meV_per_atom": 95, "magnetic_order": "antiferromagnetic"}, "notes_on_the_results": {"notes": ["The anisotropy is not settled, since the spins' response to spin–orbit coupling could not be solved.", "The remaining notes are on the crystal's structure and ground state.", "Only some starts reach its moments, and DFT often gives such a metal moments that the real one lacks, so this one's may not be real.", "In its magnetic order, a distortion strains the crystal by up to 0.9% and shifts atoms by up to 0.05 Å, which is averaged out in the structure that is given."]}, "run_times": {"this_calculation": ["r²SCAN single point with force-theorem magnetic anisotropy, stopped by an error, 2 runs (12 atoms, 135 k-points, spin-polarised): 3.2 to 3.5 min each on 16 vCPUs (Intel Xeon)."]}}